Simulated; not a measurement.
{"formula": "Pb(OH)I", "space_group": "Pnma", "property": "point defect", "of": {"defect": "F on O's site"}, "method": {"name": "r²SCAN supercell at one k-point, searched from several starting structures in PBEsol, corrected for its size, and set against HSE06's band edges", "program": "VASP 6.6.1, with our DFT code for the band edges and the permittivity, and pydefect 0.10.1 for the correction"}, "notes": ["Charges from +3 to −1 were calculated, in a supercell of 64 atoms whose images lie 11.6 Å apart. There, at one mean-value k-point, away from Γ, VASP relaxed 18 defect structures with PBEsol, and then, with r²SCAN, the best at each charge that the defect held. A relaxation stops, often at its first step in the second functional, once it is predicted to gain under 4 meV more in the first or 8 meV in the second, and that gain is counted. One that runs out of steps may have up to 50 meV left. The size correction (after Kumagai and Oba) uses a static permittivity of 16 to 40 by axis.", "Only the nearest neighbours are listed, so longer bonds may be left out. In such a compound of Pb, HSE06's gap may be too wide as well as too narrow, and the levels' depths err with it. The edges' error also passes into the formation energies of charged states, and of those with a shallow or localised carrier.", "The remaining notes are on the crystal's structure and ground state.", "The gap in r²SCAN is typically 20 to 30% too narrow, by our tests.", "With spin–orbit coupling a gap in r²SCAN is usually too narrow, so it needn't be nearer the real one than the gap without."], "caution": "Some of these results are doubtful; see the notes after them.", "values": {"host_band_gap_eV": 3.68, "stable_charges": [1, -1], "transition_levels": [{"charges": "+1/-1", "above_valence_band_eV": 2.35, "below_conduction_band_eV": 1.34}], "formation_energy_with_fermi_level_at_valence_band_top_eV": {"+3": 0.27, "+1": -0.18, "-1": 4.51}, "formation_energy_with_fermi_level_in_mid_gap_eV": 1.66, "growth_for_these_energies": {"chemical_potentials_from_elements_at_0_K_eV": {"F": -3.81, "O": -2.12}, "in_equilibrium_with": ["I₂ gas at 1000 K and 1 bar", "solid Pb₂OIF from the Materials Project", "solid Pb₃O₂(OH)I (structure by analogy)"]}}, "structure": {"cell": {"a": 7.913, "b": 4.233, "c": 10.558}, "sites": [["Pb", "4c", 0.1803, 0.25, 0.0794], ["O", "4c", 0.3858, 0.25, 0.4656], ["H", "4c", 0.3145, 0.25, 0.3911], ["I", "4c", 0.4483, 0.25, 0.819]], "relaxed_in": "r²SCAN", "starting_structure": "a calculated one from the Materials Project"}, "ground_state": {"method": "r²SCAN", "program": "our DFT code", "energy_above_hull_meV_per_atom": 0, "magnetic_order": "none"}, "notes_on_the_results": {"notes": ["Aligned by the mean electrostatic potential, HSE06's valence-band top lies 0.34 eV below r²SCAN's, and its conduction-band bottom 0.11 eV above r²SCAN's, whose gap is 3.23 eV with the supercell's settings. These values leave out spin–orbit coupling, which narrows the ground state's gap by 0.61 eV. Unless it is said below, a deep level stays put while those edges move, so its depth changes by that edge's shift.", "The level (+1/−1) takes more than one electron at once (negative U), and there the charge 0 lies 0.62 eV higher with its electron self-trapped (and its self-interaction taken out).", "At a charge of +1, it has 1 H at 0.98 Å, where O had 1 H at 0.97 Å, and lies 0.4 Å off the site, and one H atom has moved 0.7 Å off its site. At a charge of −1, it has 3 Pb at 2.30 to 2.49 Å, 1 H at 2.31 Å and 1 O at 2.71 Å, where O had 1 H at 0.97 Å, 3 Pb at 2.38 to 2.49 Å and 1 O at 2.88 Å, and lies 0.7 Å off the site, and one H atom has moved 1.6 Å off its site.", "At a charge of +3 it or the atoms near it can rearrange, but the best such structure that was found misses being stable by 0.45 eV where it comes nearest: it has 3 Pb at 2.34 to 2.71 Å, where O had 1 H at 0.97 Å and 3 Pb at 2.38 to 2.49 Å (of which 1 H is now 3.26 Å away), and lies 0.5 Å off the site, and one O atom has moved 2.4 Å off its site.", "By these energies the crystal can't form from H₂, I₂ and O₂ at 1000 K and 1 bar (−0.71 eV for H, −1.06 eV for I and −1.10 eV for O), so the growth that needs the least of those gases is taken, whether or not it is the best.", "These further numbers aren't settled. The distortion that traps the electron costs 1.20 eV, so that its light would peak at 1.77 eV.", "With the Fermi level at the valence-band top, the formation energy is 1.07 eV at a charge of +2 and 2.79 eV at 0. By these runs those charges are never stable, and in a larger cell the defect may not keep +2.", "With the Fermi level less than 0.18 eV above the valence-band top its energy is below zero, so it would form until it had pushed the Fermi level back."], "on_the_method": {"known_error": "Twenty donors' levels were 0.15 eV from measured ones on average, but the seven deeper than 0.1 eV were 0.4 off and the worst 1.4; formation energies were 0.5 eV off for Schottky and Frenkel pairs, nearly all in halides, and a like calculation of neutral oxygen vacancies was 0.8 eV off."}}, "run_times": {"this_property": ["Our DFT code, r²SCAN single point, 2 runs (16 atoms): 11 s (36 k-points) and 21 s (120 k-points) on 4 vCPUs (AMD EPYC).", "Our DFT code, HSE06 single point with band energies (16 atoms, 20 k-points, bands at 7 k-points): 1.8 min on 16 vCPUs (AMD EPYC).", "Our DFT code, r²SCAN single point with band energies (16 atoms, 72 k-points, bands at 4 k-points): 24 s on 4 vCPUs (Intel Xeon).", "Our DFT code, r²SCAN DFPT Γ-point phonons, permittivity and Born charges with their ground state (16 atoms, 36 k-points, further k-points of its own for the field's response): 91 s on 16 vCPUs (Intel Xeon).", "Our DFT code, r²SCAN DFPT Γ-point phonons with their ground state (16 atoms, 120 k-points): 77 s on 16 vCPUs (Intel Xeon).", "pydefect, finite-size charge corrections, 31 runs: 2 to 4 s each on 4 vCPUs, summing to 74 s.", "Its runs, timed or not, include those on the perfect crystal, and any on an element, but not those behind its hull of competing phases."]}}